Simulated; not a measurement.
{"film": "amorphous In–Ga–Zn oxide (In:Ga:Zn = 4:1:1)", "defect": "an oxygen vacancy", "method": "Plane-wave PAW DFT in VASP 6.6.1, with the potentials In_d, Ga_d_GW, Zn, O and H, at 450 eV, in a periodic amorphous cell of about 72 metal atoms, made self-consistent at the one k-point (¼, ¼, ¼). Each run begins with a rough one in PBEsol, which in a charged cell gives a BRMIX warning, as it starts from neutral atoms. Every run is a single point at a structure that r²SCAN relaxed in our DFT code, in a cell that a learned potential had quenched. A defect's structure is a minimum from a search about one site. It needn't be the lowest there, nor its charge the stable one. The cell has one defect for about 100 O, and a uniform background cancels any charge. Its O are matched to the perfect film's by the least movement, which also names any vacant site, and a distance from the defect is from the nearest of that site and its H. r²SCAN and LAK are meta-GGAs, and HSE06 is a screened hybrid. A hyperfine coupling, as ESR or ENDOR sees it, is between the cell's one unpaired electron and a nucleus, with the atoms at rest, scalar relativity and no spin–orbit coupling. It has an isotropic (Fermi contact) part and a dipolar one, and its principal values include both. The core's polarisation is included for O, and left out for the metals. The nuclear g-factors are 5.586 for ¹H, −0.758 for ¹⁷O, 1.231 for ¹¹⁵In, 1.344 for ⁶⁹Ga and 0.350 for ⁶⁷Zn, from PySCF's table. An atom's spin is that within its own sphere, so the atoms' spins add up to less than one, and H's small sphere holds only about 37% of a neutral H atom's. The spread is the share of the atoms over which the spin lies, by the participation ratio of their spins' sizes. The pattern's standard deviation is that in field of all the ESR lines together, resolved splittings included, from the couplings of all the cell's In, Ga and H, taken as those isotopes, over all directions, at a g of 2 and in a much greater field. It isn't one line's width, and where one nucleus gives most of it, ESR may see separate lines. In, Ga and Zn count as bonded to O within 2.65, 2.35 and 2.5 Å, and to H within 2.45, 2.2 and 2.25, and H to O within 1.3.", "film's_making": "The film is modelled by 7 cubic, periodic and stoichiometric cells of 174 atoms, with no surface and no hydrogen of their own. A learned potential cooled each from a melt, at 10 K/ps from 1,900 to 700 K, at no pressure. 1 more of this film's cells was dropped for beginning to crystallise. r²SCAN relaxed the cells to zero pressure, though a cube keeps a shear stress of about 1 GPa, and aged them: it put a vacancy (neutral, and +2) or a proton at each O, or a hydride beside each metal atom, relaxed, undid that and relaxed again, and kept any form that was over 0.04 eV lower with no O–O or metal–metal bond. A wider search can still find lower ones. A sputtered or ALD film isn't made so, and its structure may differ.", "known_errors": "Such a form is almost never the stable one, and many sites have none. Of about 2,100, 99% lay over the mean of the two neighbouring charges in HSE06, and a neutral H atom by 1.7 to 3.2 eV. In eight small radicals in r²SCAN, each element's largest principal values were on average within 3% of those of PySCF with all electrons. In another, whose spin lies in a p orbital of O, r²SCAN's isotropic part there was 50% too large, and HSE06's 4%. At a Zn with spin in its d shell, the core's term that is left out can exceed the isotropic coupling. In six defects' cells in r²SCAN, four k-points moved the largest isotropic coupling by at most 3%, though in three the gap closed, so a larger cell, which wasn't tried, might not hold the electron so. LAK's and HSE06's values are at r²SCAN's structure, and would differ at their own. No second code has repeated a film.", "lab_check": "Against the largest principal values at ten nuclei, of interstitial Zn in ZnSe, H in CaF₂, muonium in MgO and the radicals ZnH, GaO and InO, HSE06's median miss was 5%, with eight within 30%, which passes our bars of 15% and three quarters. r²SCAN's was 5%, and LAK's 6%. But the only Ga and In among them, in GaO and InO, were 46 and 68% too small in HSE06, 30 and 44% in r²SCAN, and 10 and 12% in LAK. We found no measured coupling of a vacancy, or in a film.", "series": "Hyperfine couplings: oxygen vacancies in amorphous In–Ga–Zn oxide (In:Ga:Zn = 4:1:1)", "cell": {"name": "cell 7, site 164", "atoms_with_no_defect": "In48 Ga12 Zn12 O102", "side_Å": 13.24, "film's_density_g/cm³": 6.37}, "charge": "+1", "metals_about_the_vacant_site_in_the_perfect_film": "In2GaZn", "about_this_form": ["This form is a minimum in r²SCAN, but not in HSE06. Relaxing it in HSE06 in our DFT code led to another structure, with a move of 0.6 Å and a formation energy about 0.1 eV lower. All values here, HSE06's included, are at r²SCAN's structure.", "The perfect film here is a lower form of the cell, to which the search for this defect led."], "electrons": "one more than O²⁻, OH⁻, H⁻ and H₂ need", "spin's_spread": {"r²SCAN": 0.048, "LAK": 0.048, "HSE06": 0.042}, "atom_with_the_most_spin_in_its_sphere": {"r²SCAN": "Ga 58", "LAK": "Ga 58", "HSE06": "Ga 58"}, "nuclei,_which_are_any_H_and_the_atoms_with_the_most_spin_or_contact_density": [{"nucleus": "⁶⁹Ga of atom 58", "neighbours": "O at 1.81, 1.85 and 1.87 Å; nearest metal Zn at 2.67 Å", "from_the_defect_Å": 1.96, "in_the_perfect_film": "O at 1.82, 1.85, 1.88 and 1.90 Å; nearest metal Zn at 3.02 Å", "moved_from_there_Å": 0.19, "spin_in_s,_p_and_d": {"r²SCAN": "0.061 0.101 0.008", "LAK": "0.065 0.102 0.007", "HSE06": "0.066 0.108 0.010"}, "isotropic_coupling_MHz": {"r²SCAN": 1134, "LAK": 1203, "HSE06": 1209}, "principal_values_MHz": {"r²SCAN": [1066, 1068, 1268], "LAK": [1130, 1132, 1347], "HSE06": [1137, 1139, 1352]}}, {"nucleus": "⁶⁷Zn of atom 60", "neighbours": "O at 1.83, 1.96 and 2.04 Å; nearest metal Ga at 2.67 Å", "from_the_defect_Å": 1.85, "in_the_perfect_film": "O at 1.85, 1.95, 2.03 and 2.05 Å; nearest metal Ga at 2.81 Å", "moved_from_there_Å": 0.39, "spin_in_s,_p_and_d": {"r²SCAN": "0.023 0.045 0.024", "LAK": "0.024 0.048 0.022", "HSE06": "0.027 0.049 0.020"}, "isotropic_coupling_MHz": {"r²SCAN": 100, "LAK": 98, "HSE06": 111}, "principal_values_MHz": {"r²SCAN": [86, 94, 119], "LAK": [84, 92, 119], "HSE06": [97, 104, 131]}}, {"nucleus": "¹⁷O of atom 78", "neighbours_(and_how_many_O_each_metal_has)": "Ga at 1.81 Å (3 O), In at 2.12 Å (6 O), In at 2.25 Å (5 O)", "from_the_defect_Å": 3.59, "in_the_perfect_film": "Ga at 1.82 Å (4 O), In at 2.25 Å (6 O), In at 2.25 Å (5 O)", "moved_from_there_Å": 1.78, "spin_in_s,_p_and_d": {"r²SCAN": "0.004 0.078 0.000", "LAK": "0.004 0.081 0.000", "HSE06": "0.004 0.074 0.000"}, "isotropic_coupling_MHz": {"r²SCAN": -29.6, "HSE06": -27.8}, "principal_values_MHz": {"r²SCAN": [-14.0, -14.6, -60.3], "LAK": [-18.0, -18.8, -62.8], "HSE06": [-12.5, -13.3, -57.5]}}, {"nucleus": "¹⁷O of atom 160", "neighbours_(and_how_many_O_each_metal_has)": "Zn at 1.83 Å (3 O), In at 2.19 Å (6 O), In at 2.25 Å (5 O)", "from_the_defect_Å": 2.84, "in_the_perfect_film": "Zn at 1.85 Å (4 O), In at 2.21 Å (6 O), In at 2.22 Å (5 O), In at 2.42 Å (6 O)", "moved_from_there_Å": 0.06, "spin_in_s,_p_and_d": {"r²SCAN": "0.003 0.061 0.000", "LAK": "0.003 0.059 0.000", "HSE06": "0.003 0.057 0.000"}, "isotropic_coupling_MHz": {"r²SCAN": -22.2, "HSE06": -20.7}, "principal_values_MHz": {"r²SCAN": [-9.8, -10.5, -46.2], "LAK": [-13.0, -13.9, -46.0], "HSE06": [-9.3, -9.8, -43.1]}}, {"nucleus": "¹¹⁵In of atom 12", "neighbours": "O at 2.12, 2.14, 2.18, 2.21 and 2.25 Å; nearest metal In at 3.27 Å", "from_the_defect_Å": 4.9, "in_the_perfect_film": "O at 2.09, 2.13, 2.15, 2.22 and 2.23 Å; nearest metal In at 3.18 Å", "moved_from_there_Å": 0.35, "spin_in_s,_p_and_d": {"r²SCAN": "0.001 0.001 0.001", "LAK": "0.001 0.001 0.001", "HSE06": "0.001 0.001 0.000"}, "isotropic_coupling_MHz": {"r²SCAN": 42.3, "LAK": 33.8, "HSE06": 33.5}, "principal_values_MHz": {"r²SCAN": [40.2, 40.3, 46.5], "LAK": [31.5, 31.7, 38.1], "HSE06": [31.2, 31.6, 37.5]}}, {"nucleus": "¹¹⁵In of atom 8", "neighbours": "O at 2.02, 2.04, 2.08 and 2.12 Å; nearest metal In at 3.31 Å", "from_the_defect_Å": 2.71, "in_the_perfect_film": "O at 2.06, 2.13, 2.24, 2.28, 2.28 and 2.42 Å; nearest metal Zn at 3.07 Å", "moved_from_there_Å": 0.51, "spin_in_s,_p_and_d": {"r²SCAN": "-0.001 -0.001 0.000", "LAK": "-0.001 -0.002 0.000", "HSE06": "-0.001 -0.001 0.000"}, "isotropic_coupling_MHz": {"r²SCAN": -27.8, "LAK": -31.6, "HSE06": -26.5}, "principal_values_MHz": {"r²SCAN": [-26.9, -27.2, -29.4], "LAK": [-30.4, -30.8, -33.5], "HSE06": [-25.6, -26.0, -27.9]}}], "ESR_pattern's_standard_deviation_mT": {"whole": {"r²SCAN": 46.1, "LAK": 48.8, "HSE06": 48.9}, "without_the_nucleus_that_adds_most": {"r²SCAN": 7.7, "LAK": 7.5, "HSE06": 6.7}}, "run_times": ["r²SCAN single point with spin, and hyperfine couplings, in VASP (173 atoms): 1,884 s on 16 vCPUs (Intel Xeon).", "LAK single point with spin, and hyperfine couplings, in VASP (173 atoms): 2,652 s on 16 vCPUs (AMD EPYC).", "HSE06 single point with spin, and hyperfine couplings, in VASP (173 atoms): 4,609 s on 32 vCPUs (AMD EPYC)."]}